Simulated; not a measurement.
{"formula": "FrMnAlF6", "space_group": "Imma", "property": "altermagnetism and spin splitting", "method": {"name": "r²SCAN+U (U = 1.7 eV on Mn)", "program": "dft", "known_error": "Its classing of a given order agreed with a second analysis for all 137 antiferromagnets in our tests, and r²SCAN overstated the largest splitting by 40% in the one metal that we set against photoemission (Yang et al., arXiv:2405.12575)."}, "notes": ["These values belong to the calculated collinear order, which may well not be the real one, and another order would have others.", "The remaining notes are on the crystal's structure and ground state.", "Nearly all the compounds of Fr from which the hull is built are copies of like elements' compounds, so a missing competing phase is likelier than usual.", "In our tests on five chlorides and bromides, the gap in r²SCAN with a U was up to 1.5 eV too narrow. We have tested no fluoride, whose gap may be several eV too narrow.", "r²SCAN+U can choose the wrong magnetic order, or give one to a crystal that really has none."], "caution": "Some of these results are doubtful; see the notes after them.", "structure": {"cell": {"a": 7.165, "b": 7.511, "c": 10.328}, "sites": [["Fr", "4e", 0, 0.25, 0.6152], ["Mn", "4a", 0, 0, 0], ["Al", "4c", 0.25, 0.25, 0.25], ["F", "4e", 0, 0.25, 0.2865], ["F", "4e", 0, 0.25, 0.9139], ["F", "16j", 0.2175, 0.0806, 0.1293]], "relaxed_in": "r²SCAN+U (U = 1.7 eV on Mn)", "starting_structure": "a guess, made by putting other elements into another crystal's structure, with its cell estimated from like compounds, by learned potentials and a fit to DFT's volumes"}, "values": {"is_altermagnet": true, "largest_spin_moment_within_a_sphere_μB": 4.23, "wave_type": "d", "mean_splitting_in_the_top_1_eV_of_filled_states_eV": 0.006, "mean_splitting_in_the_bottom_1_eV_of_empty_states_eV": 0.011, "largest_splitting_in_those_filled_states_eV": 0.025, "is_clearly_below_other_sorts_of_order": false, "best_other_order_less_best_altermagnet_meV_per_magnetic_atom": 0.0}, "ground_state": {"method": "r²SCAN+U", "program": "dft", "energy_above_hull_meV_per_atom": 0, "magnetic_order": "antiferromagnetic"}, "notes_on_the_results": {"notes": ["In the calculated order, spins are opposed in all of the Mn–Mn pairs at 3.76 Å. The real crystal's pattern can be another.", "It is an altermagnet, of d-wave type. No translation or inversion takes one spin's atoms to the other's, but a twofold rotation does. So the two spins' bands are split, with a sign that changes across two surfaces through Γ. Of the orders that were searched, the best that isn't an altermagnet lies within 0.5 meV per Mn of it, which is too close to rank. That compares the best order of each sort on the structure and k-points of the search's rougher runs, and so leaves out what each gains by relaxing. An order that alternates from cell to cell is no altermagnet. For each of the 4 distinct ways to double the cell, the one that is most like this order was also run, with no atom moved from this order's own relaxed structure. The lowest of those, which alternates across the (101) planes, lies within 0.5 meV per Mn of it, which is too close to rank. The energy that is given for the best other order counts the lowest of the doubled cells too.", "The splittings leave out spin–orbit coupling, and are between each band and the same band of the other spin at its k-point. A mean splitting is over a mesh of 251 k-points that is skewed to keep off the planes where symmetry allows no splitting. The largest splitting found in the top 1 eV of the filled states is 0.025 eV, between −0.44 and −0.42 eV from the valence top, at the zone-boundary point k = (0, 0.5, 0.5). Bands are paired in order of energy, which understates a splitting where they cross. Here k is in the reciprocal axes of the conventional cell."]}, "run_times": {"this_property": ["r²SCAN+U single point with band energies (18 atoms, 144 k-points, bands at 125 k-points, spin-polarised): 33 s on 16 vCPUs (AMD EPYC).", "r²SCAN+U single point, 5 runs (spin-polarised): from 32 s (18 atoms, 4×4×4 k-mesh) to 53 s (36 atoms, 32 k-points) on 16 vCPUs (Intel Xeon), summing to 3.5 min.", "Together these used 66 vCPU-minutes."]}}